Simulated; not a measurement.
{"material": "amorphous SiO₂/largely crystalline HfO₂ with an oxide layer of 75% Na and 25% In", "family": "dipole layers between amorphous silica and largely crystalline hafnia", "design": {"dopant": "In", "codopant": "Na", "share": 75}, "added_cations_1e14_per_cm2": {"In": 1.81, "Na": 5.44}, "method": "Learned potentials made this structure. NEP89 quenched the two films, and PET-MAD relaxed them, and then, with every mass set to 25 u, melted the middle of the stack at 5000 K, held it at 3200 K for 4.5 ps, cooled it to 1400 K in 9 ps and then to 100 K, and relaxed it. r²SCAN at 500 eV (PAW, Γ point, dipole correction) then relaxed it for up to 12 steps, towards 0.12 eV/Å. Atoms tagged 0 stayed where the potentials put them, and those tagged 2 moved as one body. The undoped stacks' and crystalline oxides' values were calculated beforehand in the DFT code, with the same PAW files. A threshold shift is the vacuum step of a blank, which is the same stack with a layer of HfO₂, less this stack's.", "check_against_measurements": "This method missed its check: for six elements, differences between mean shifts were 0.32 V off, where 0.25 was allowed and predicting no change gives 0.44. That supports a large change's direction, and not its size. The other quantities are unchecked. No measured shift was compared for In. No measured shift was compared for Na.", "limits": "There is no silicon channel, gate metal or fixed charge, and the layer was put at the interface by hand. The potentials have no explicit long-range electrostatics. PET-MAD's energies favour large dipoles more than r²SCAN's do, so it probably exaggerates differences between layers. The slab's free faces can set its gap. The melt's height is fixed by an assumed volume for each oxide, which the added thickness mostly repeats.", "note": "This is one small glass. Its step scatters from glass to glass by 0.6 to 1.2 V, depending on the layer, so only the mean of many is a prediction. A state's shares are as the DFT code divides it among the atoms, and another division would give other shares.", "zero_of_the_shifts": "The blank only adds HfO₂ to HfO₂, which should shift nothing, yet its vacuum step lies 0.26 ± 0.05 V from that of the stack with no layer, for an unknown cause. So the zero of these shifts is unsure by about that much, and those from the blank were mostly more negative than the measured ones.", "threshold_shift_of_all_cells_V": {"mean": -1.382, "standard_error": 0.087, "cells": 126, "mean_from_the_stack_with_no_layer": -1.115}, "r2SCAN": {"vacuum_step_hafnia_less_silica_eV": 0.093, "slab_gap_eV": 3.302, "highest_filled_state_shares": {"O": 0.93, "Si": 0.01, "Hf": 0.03, "Na": 0.02, "In": 0.01}, "lowest_empty_state_shares": {"O": 0.6, "Si": 0.32, "Hf": 0.01, "Na": 0.04, "In": 0.03}, "threshold_shift_V": -1.712, "largest_force_left_eV_per_angstrom": 0.095, "dopants": {"In": {"effective_coordination_number": 4.44, "oxygen_bond_angstrom": 2.094, "share_of_its_oxygens_on_Si": 0.56, "share_of_its_oxygens_on_Hf": 0.44}, "Na": {"effective_coordination_number": 3.98, "oxygen_bond_angstrom": 2.401, "share_of_its_oxygens_on_Si": 0.64, "share_of_its_oxygens_on_Hf": 0.64}}, "Si_O_Si_bridges": 41, "oxygens_on_one_Si": 14, "O_O_bonds": 0}, "structure_from_the_learned_potentials": {"cell_angstrom": [10.5, 10.5, 29.0], "elements": "O O O O O O Si Si O Si Si O Si Si O O O Si O O O O O Si O Si O O O O O O Si O O Si Si Si O Si O O O O Si O O O Si O O Si Si Si O Si O O O Si O Si O O O Si O O O Si O O O Hf O Hf O O Hf O O O O O Hf Hf O O O O O O Hf O Hf O O O O Hf O O O O O O Hf Hf Hf Hf O O Hf O O O Hf Hf O O O Hf O O O Hf Hf Hf O Hf O O O Hf Hf O O Hf O O O O O Hf Na Na O O O O In Na Na In O O Na Na", "tags": "01001011010111000000111110000110010111011001010100001110001000111111111121122112221212221211211211112221111212112222212221212222212112111211211111111111111111", "positions_angstrom": [[6.141, 8.973, 7.704], [6.827, 4.06, 13.353], [9.391, 1.949, 9.464], [10.166, 5.298, 6.658], [0.969, 7.908, 10.327], [6.963, 2.756, 8.816], [8.337, 3.24, 9.612], [8.992, 9.721, 12.781], [1.742, 6.793, 5.886], [4.7, 8.506, 10.766], [8.683, 5.002, 7.264], [8.932, 0.288, 11.551], [7.454, 4.839, 12.154], [5.641, 9.612, 16.614], [5.403, 3.307, 6.858], [3.148, 7.397, 8.062], [1.824, 9.548, 8.387], [3.17, 6.574, 6.658], [3.683, 3.306, 8.836], [4.172, 9.455, 9.453], [6.312, 8.378, 10.839], [8.752, 7.683, 10.632], [0.961, 4.531, 13.292], [3.322, 3.621, 10.501], [4.258, 6.951, 10.482], [0.199, 6.823, 6.408], [8.494, 9.266, 6.98], [4.538, 7.1, 5.929], [6.724, 8.22, 5.408], [2.008, 2.172, 14.146], [2.13, 6.784, 12.472], [7.877, 6.436, 7.042], [0.592, 8.653, 8.974], [2.077, 4.628, 10.766], [10.077, 9.801, 9.457], [9.021, 0.407, 9.943], [10.214, 7.473, 11.29], [7.427, 8.32, 18.443], [7.638, 0.006, 9.218], [7.479, 7.554, 11.667], [8.018, 6.298, 12.746], [3.407, 5.007, 6.909], [8.854, 4.558, 8.837], [10.397, 5.913, 11.492], [5.357, 8.448, 6.347], [7.732, 8.721, 12.848], [4.016, 9.436, 6.689], [2.114, 0.305, 12.368], [8.147, 7.855, 6.198], [7.968, 3.675, 6.578], [6.979, 1.038, 6.871], [7.304, 10.127, 7.691], [2.956, 1.582, 12.961], [5.193, 5.68, 10.287], [8.299, 7.16, 17.714], [4.506, 4.257, 7.825], [0.11, 7.644, 7.81], [5.345, 5.358, 8.738], [10.285, 8.646, 12.499], [3.329, 9.028, 8.137], [9.567, 7.525, 5.43], [6.842, 2.643, 7.206], [8.136, 3.738, 11.139], [7.025, 9.789, 15.759], [4.102, 8.902, 12.164], [8.599, 10.288, 15.761], [4.666, 4.365, 11.023], [2.059, 2.8, 18.657], [6.636, 5.887, 11.025], [1.368, 5.425, 12.046], [9.065, 0.054, 14.154], [3.116, 2.304, 11.392], [10.402, 3.476, 23.59], [2.694, 7.951, 16.084], [10.32, 7.562, 19.468], [10.401, 10.167, 22.064], [5.151, 9.048, 21.777], [6.923, 5.066, 19.9], [5.077, 6.651, 19.533], [5.15, 6.326, 21.578], [5.152, 3.797, 21.768], [6.899, 3.477, 23.587], [1.716, 5.269, 17.977], [8.651, 9.052, 21.772], [5.244, 1.075, 19.362], [6.901, 4.915, 22.058], [10.403, 6.283, 23.53], [10.399, 1.033, 23.541], [7.21, 2.178, 18.907], [1.65, 9.047, 21.773], [10.469, 5.052, 19.917], [3.45, 5.233, 19.96], [1.65, 7.574, 23.161], [3.416, 0.297, 19.851], [3.478, 4.155, 18.047], [8.652, 3.802, 21.775], [8.952, 1.096, 16.579], [10.158, 2.176, 19.156], [4.427, 8.978, 15.79], [2.124, 4.163, 14.874], [5.159, 1.076, 21.58], [8.651, 6.329, 21.575], [3.398, 8.723, 23.592], [6.784, 10.446, 20.026], [3.456, 7.712, 19.359], [8.406, 9.61, 18.412], [6.695, 3.91, 18.042], [1.651, 2.328, 23.166], [8.734, 6.087, 19.449], [5.15, 7.576, 23.164], [0.472, 3.594, 16.163], [4.892, 2.97, 18.849], [10.403, 4.913, 22.058], [3.402, 6.28, 23.533], [1.655, 6.324, 21.575], [10.399, 8.724, 23.588], [3.401, 10.161, 22.063], [10.456, 9.067, 18.013], [6.9, 6.283, 23.532], [6.901, 8.725, 23.59], [8.652, 1.081, 21.58], [1.548, 1.035, 19.383], [1.653, 3.794, 21.771], [5.967, 8.473, 17.762], [3.402, 3.474, 23.588], [3.402, 4.913, 22.058], [8.65, 7.579, 23.16], [5.152, 2.329, 23.162], [3.404, 1.032, 23.533], [8.596, 0.908, 19.435], [1.647, 1.074, 21.583], [7.02, 7.611, 19.83], [1.3, 0.046, 17.673], [6.901, 10.167, 22.065], [0.207, 3.814, 18.093], [10.432, 10.26, 19.9], [1.479, 7.829, 17.634], [8.651, 2.329, 23.167], [3.547, 3.372, 16.247], [1.751, 9.048, 14.84], [6.905, 1.034, 23.54], [5.187, 0.436, 17.416], [2.693, 6.176, 15.39], [1.713, 6.652, 19.436], [3.454, 1.039, 15.929], [4.143, 6.429, 13.399], [3.75, 4.328, 13.706], [5.163, 5.453, 17.903], [4.423, 1.458, 13.667], [8.727, 4.529, 17.993], [5.244, 3.238, 14.528], [8.486, 7.159, 15.295], [2.407, 0.583, 10.165], [2.133, 8.834, 12.856], [9.582, 9.043, 16.154], [6.528, 3.448, 16.153], [8.706, 3.08, 15.426], [0.625, 0.869, 15.389]]}, "structure_after_r2SCAN": {"cell_angstrom": [10.5, 10.5, 29.0], "elements": "O O O O O O Si Si O Si Si O Si Si O O O Si O O O O O Si O Si O O O O O O Si O O Si Si Si O Si O O O O Si O O O Si O O Si Si Si O Si O O O Si O Si O O O Si O O O Si O O O Hf O Hf O O Hf O O O O O Hf Hf O O O O O O Hf O Hf O O O O Hf O O O O O O Hf Hf Hf Hf O O Hf O O O Hf Hf O O O Hf O O O Hf Hf Hf O Hf O O O Hf Hf O O Hf O O O O O Hf Na Na O O O O In Na Na In O O Na Na", "tags": "01001011010111000000111110000110010111011001010100001110001000111111111121122112221212221211211211112221111212112222212221212222212112111211211111111111111111", "positions_angstrom": [[6.141, 8.973, 7.704], [6.606, 4.13, 13.327], [9.391, 1.949, 9.464], [10.166, 5.298, 6.658], [0.976, 7.821, 10.275], [6.963, 2.756, 8.816], [8.326, 3.24, 9.612], [9.006, 9.523, 12.702], [1.742, 6.793, 5.886], [4.794, 8.484, 10.681], [8.683, 5.002, 7.264], [8.988, 0.237, 11.582], [7.375, 4.8, 12.144], [5.799, 8.509, 16.269], [5.403, 3.307, 6.858], [3.148, 7.397, 8.062], [1.824, 9.548, 8.387], [3.17, 6.574, 6.658], [3.683, 3.306, 8.836], [4.172, 9.455, 9.453], [6.39, 8.26, 10.52], [8.796, 7.474, 10.471], [0.882, 4.319, 13.311], [3.334, 3.476, 10.484], [4.199, 6.966, 10.397], [0.199, 6.823, 6.408], [8.494, 9.266, 6.98], [4.538, 7.1, 5.929], [6.724, 8.22, 5.408], [1.94, 1.68, 13.686], [2.324, 6.452, 12.424], [7.877, 6.436, 7.042], [0.592, 8.653, 8.974], [1.993, 4.32, 10.788], [10.077, 9.801, 9.457], [9.006, 0.395, 9.969], [10.225, 7.311, 11.213], [7.553, 7.13, 18.053], [7.638, 0.006, 9.218], [7.479, 7.437, 11.469], [8.087, 6.204, 12.627], [3.407, 5.007, 6.909], [8.854, 4.558, 8.837], [10.482, 5.779, 11.474], [5.357, 8.448, 6.347], [7.673, 8.644, 12.593], [4.016, 9.436, 6.689], [2.205, -0.117, 11.89], [8.147, 7.855, 6.198], [7.968, 3.675, 6.578], [6.979, 1.038, 6.871], [7.304, 10.127, 7.691], [2.998, 1.155, 12.581], [5.099, 5.678, 10.277], [8.501, 6.016, 17.331], [4.506, 4.257, 7.825], [0.11, 7.644, 7.81], [5.345, 5.358, 8.738], [10.253, 8.452, 12.42], [3.329, 9.028, 8.137], [9.567, 7.525, 5.43], [6.842, 2.643, 7.206], [8.054, 3.685, 11.142], [7.193, 8.876, 15.503], [4.404, 8.762, 12.182], [8.734, 9.406, 15.663], [4.594, 4.354, 11.013], [2.189, 1.555, 18.171], [6.544, 5.866, 11.044], [1.392, 5.19, 12.074], [9.119, -0.335, 14.188], [3.198, 2.019, 11.122], [10.525, 2.293, 23.22], [2.742, 7.309, 15.916], [10.408, 6.385, 19.198], [10.523, 8.983, 21.695], [5.273, 7.865, 21.408], [7.027, 3.901, 19.533], [5.192, 5.479, 19.161], [5.273, 5.143, 21.208], [5.274, 2.613, 21.398], [7.021, 2.294, 23.218], [1.814, 4.079, 17.584], [8.773, 7.868, 21.402], [5.373, -0.093, 19.057], [7.023, 3.732, 21.688], [10.526, 5.099, 23.16], [10.521, -0.15, 23.172], [7.27, 1.077, 18.714], [1.772, 7.863, 21.403], [10.61, 3.886, 19.542], [3.553, 4.078, 19.585], [1.772, 6.391, 22.792], [3.545, -0.901, 19.526], [3.582, 2.99, 17.748], [8.774, 2.618, 21.406], [9.026, 0.04, 16.764], [10.346, 1.029, 18.953], [4.643, 7.892, 15.36], [2.1, 3.515, 14.699], [5.281, -0.108, 21.211], [8.773, 5.146, 21.206], [3.52, 7.539, 23.222], [6.914, 9.264, 19.642], [3.57, 6.527, 18.845], [8.506, 8.416, 18.076], [6.796, 2.751, 17.717], [1.773, 1.144, 22.797], [8.855, 4.914, 19.092], [5.272, 6.392, 22.795], [0.509, 2.501, 15.844], [4.984, 1.775, 18.447], [10.525, 3.73, 21.689], [3.524, 5.097, 23.164], [1.778, 5.14, 21.206], [10.521, 7.54, 23.219], [3.523, 8.977, 21.694], [10.534, 7.9, 17.75], [7.022, 5.1, 23.163], [7.024, 7.541, 23.221], [8.774, -0.102, 21.211], [1.692, -0.16, 19.039], [1.775, 2.611, 21.402], [6.129, 7.29, 17.318], [3.524, 2.291, 23.219], [3.524, 3.729, 21.689], [8.772, 6.396, 22.79], [5.275, 1.146, 22.793], [3.526, -0.151, 23.163], [8.71, -0.21, 18.99], [1.769, -0.109, 21.214], [7.13, 6.411, 19.424], [1.532, -1.251, 17.369], [7.023, 8.984, 21.696], [0.314, 2.625, 17.801], [10.551, 9.085, 19.519], [1.449, 6.612, 17.295], [8.774, 1.145, 22.797], [3.628, 2.517, 15.841], [2.05, 8.636, 14.661], [7.028, -0.149, 23.171], [5.258, -0.729, 17.106], [2.722, 5.565, 15.193], [1.801, 5.479, 19.044], [3.859, 0.118, 15.378], [4.338, 5.83, 13.546], [3.667, 3.737, 13.468], [5.297, 4.271, 17.557], [4.449, 0.968, 13.294], [8.83, 3.331, 17.673], [5.241, 2.703, 14.274], [8.902, 6.198, 14.923], [1.707, 0.825, 9.926], [2.399, 8.503, 12.662], [9.752, 8.154, 15.798], [6.647, 2.367, 15.774], [8.839, 2.036, 15.173], [0.902, 0.173, 15.233]]}, "run_times": ["melt and quench of 2 cells with the learned potential PET-MAD, 64 runs (158 atoms): 2,750 to 7,012 s each on 4 vCPUs (AMD EPYC, Intel Xeon).", "r²SCAN relaxation, 126 runs (158 atoms): 117 to 786 s each on 16 vCPUs (AMD EPYC, Intel Xeon).", "HSE06 single point, 4 runs (158 atoms): 365 to 646 s each on 16 vCPUs (AMD EPYC)."]}